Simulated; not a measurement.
{"formula": "BaPd2GeSb", "space_group": "P4/nmm", "property": "orbital make-up of the electronic states", "method": {"name": "r²SCAN, with Löwdin's projections of the states", "program": "our DFT code", "known_error": "In our tests on 61 crystals, our DFT code and VASP agreed within 0.05 eV on a centre and 1 point on a share nine times in ten, but another choice of orbitals often changes a share by 10 to 60% of itself, and typically moves a centre by 0.1 eV, or by 0.3 for an early metal's d and 0.7 for a metal's p."}, "notes": ["Our DFT code projects the states on free atoms' orbitals, made orthogonal by Löwdin's method, and our own script averages over energy, so counts and shares are approximate.", "A shell's centre is the mean energy of the middle 80% of its filled states, over all its element's atoms, and its marks are the means around their 10% and 90% points. Its count includes its share of the bonds, so a formally empty shell has one too.", "Energies are from the Fermi level, and states are counted down to −12 eV, or −17 for Ba 5p, Ge 4s, Ge 4p, Sb 5s and Sb 5p. A shell may have gaps between its marks, so its centre is a mean and needn't be a level. Weight in a distant band can pull a mark far out, and the centre too.", "Densities of states are of both spins, and are converged to about 5%, except beside narrow peaks and in dips. Those at the Fermi level are averaged over about 0.1 eV, so beside a steep edge they take in its tail.", "The rest of the states lies in shells that aren't named, such as most elements' outer s, or in no orbital, as between the atoms. Most metals' empty p shells aren't projected on, so their neighbours' counts and shares take in part of that weight.", "The empty d shell of Ba is projected on for the shares, and not for the counts.", "The d shell of Ba is wide enough to take in part of the neighbours' states, so its weight at the Fermi level can be too high.", "These states are calculated without spin–orbit coupling, which would split Ba 5p and Sb 5p."], "values": {"filled_shells": {"Ba 5p": {"electrons_per_atom": 6.0, "centre_eV": -13.21, "lower_mark_eV": -13.4, "upper_mark_eV": -12.0}, "Pd 4d": {"electrons_per_atom": 9.3, "centre_eV": -3.17, "lower_mark_eV": -4.4, "upper_mark_eV": -1.7}, "Ge 4s": {"electrons_per_atom": 1.6, "centre_eV": -8.26, "lower_mark_eV": -9.8, "upper_mark_eV": -2.8}, "Ge 4p": {"electrons_per_atom": 2.9, "centre_eV": -2.58, "lower_mark_eV": -6.1, "upper_mark_eV": -0.4}, "Sb 5s": {"electrons_per_atom": 1.7, "centre_eV": -9.58, "lower_mark_eV": -10.4, "upper_mark_eV": -4.7}, "Sb 5p": {"electrons_per_atom": 3.8, "centre_eV": -2.99, "lower_mark_eV": -4.8, "upper_mark_eV": -0.4}}, "states_at_the_fermi_level_per_eV_per_atom": 0.53, "mean_states_per_eV_per_atom_in_ranges_from_the_fermi_level": {"−1.5 to 0 eV": 0.61, "−0.3 to 0 eV": 0.56, "0 to 0.3 eV": 0.49, "0 to 1.5 eV": 0.37}, "shares_at_the_fermi_level_percent": {"Sb 5p": 26, "Pd 4d": 25, "Ge 4p": 20, "Ba 5d": 19, "Ge 4s": 3, "Sb 5s": 1, "the rest": 6}, "states_at_the_fermi_level_per_eV_per_atom_of_its_element": {"Ba 5d": 0.51, "Pd 4d": 0.33, "Ge 4s": 0.07, "Ge 4p": 0.52, "Sb 5s": 0.031, "Sb 5p": 0.68}}, "structure": {"origin_choice": 2, "cell": {"a": 4.633, "c": 10.626}, "sites": [["Ba", "2c", 0.25, 0.25, 0.2594], ["Pd", "2a", 0.75, 0.25, 0], ["Pd", "2c", 0.25, 0.25, 0.6085], ["Ge", "2b", 0.75, 0.25, 0.5], ["Sb", "2c", 0.25, 0.25, 0.8701]], "relaxed_in": "r²SCAN", "starting_structure": "a calculated one from the Open Quantum Materials Database"}, "ground_state": {"method": "r²SCAN", "program": "our DFT code", "energy_above_hull_meV_per_atom": 30, "magnetic_order": "none"}, "notes_on_the_results": {"notes": ["Within 1.5 eV of the Fermi level the density of states, per eV and atom and averaged over about 0.1 eV, is highest (0.77) at −0.90 eV. Within 1.5 eV of the Fermi level it is lowest (0.23) at +1.40 eV."]}, "run_times": {"this_property": ["Our DFT code, r²SCAN single point with density of states, 2 runs (10 atoms, 256 k-points, 1,372-point k-mesh for the density of states): 16 to 23 s each on 16 vCPUs (AMD EPYC).", "Of these, the runs added for the analysis of the shells (methods run: r²SCAN) used 4.3 vCPU-minutes.", "Of these, the runs added for the analysis of the Fermi level (methods run: r²SCAN) used 6.1 vCPU-minutes.", "A calculation may also rest on runs that weren't added for it."]}}